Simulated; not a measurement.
{"formula": "Cs3Sb", "space_group": "P6_3/mmc", "property": "band gap", "method": {"name": "HSE06, without phonons or spin–orbit coupling, but for the values that name the coupling", "program": "dft", "known_error": "In our tests on 27 semiconductors to which it gave under 1 eV, HSE06 missed the measured gap by 0.2 eV on average."}, "notes": ["The change that spin–orbit coupling makes to the gap is from HSE06 made self-consistent with it."], "caution": "The crystal's structure or ground state is in some doubt; see the notes after the results.", "structure": {"cell": {"a": 6.547, "c": 11.599}, "sites": [["Cs", "2b", 0, 0, 0.25], ["Cs", "4f", "1/3", "2/3", 0.5843], ["Sb", "2c", "1/3", "2/3", 0.25]], "relaxed_in": "r²SCAN+rVV10", "starting_structure": "a calculated one from the Open Quantum Materials Database"}, "values": {"band_gap_eV": 0.6, "gap_type": "indirect", "valence_top_at": "M", "conduction_bottom_at": "Γ", "least_direct_gap_eV": 0.84, "least_direct_gap_at": "Γ", "band_gap_with_spin_orbit_eV": 0.56, "least_direct_gap_with_spin_orbit_eV": 0.76}, "measured": ["Measured on Cs3Sb (cubic): band gap 1.6 eV.", "Measured on Cs3Sb (alloy, Fd-3m): band gap 1.6 eV (300 K).", "Measured on Cs3Sb (cubic, approximately NaTl type): band gap 1.6 eV (p-type)."], "ground_state": {"method": "r²SCAN+rVV10", "program": "dft", "energy_above_hull_meV_per_atom": 29, "band_gap_eV": 0.28, "band_gap_with_spin_orbit_eV": 0.26, "magnetic_order": "none"}, "notes_on_the_results": {"notes": ["The remaining notes are on the crystal's structure and ground state.", "The crystal lies 29 meV per atom above another structure of this formula, one from our own calculations in space group Pmmn.", "Another structure of this formula, one from the Materials Project in space group Fm-3m, lies 23 meV per atom below the crystal."]}, "run_times": {"this_property": ["HSE06 single point with band energies, 3 runs (8 atoms): from 9 s (18 k-points, bands at 1 k-point) to 57 s (48 k-points, bands at 3 k-points) on 16 vCPUs (Intel Xeon), summing to 92 s.", "HSE06+SOC single point with band energies (8 atoms, 18 k-points, bands at 1 k-point): 66 s on 16 vCPUs (AMD EPYC).", "Together these used 42 vCPU-minutes."]}}